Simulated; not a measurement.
{"formula": "NaPtRhO4", "space_group": "Imma", "property": "electric field gradients and quadrupole couplings", "method": {"name": "r²SCAN", "program": "dft", "known_error": "In our tests on 74 crystals, 83 quadrupole couplings of various elements lay typically 10% from the measured ones, and within 25% four times in five, though small ones can be far off."}, "notes": ["The gradients are for atoms at rest. Vzz is the tensor's principal value of largest size. A coupling is the size of eQVzz/h, for the isotope's tabulated quadrupole moment Q (Stone, IAEA, INDC(NDS)-0833, 2021). A site's number counts its element's sites in the structure's order.", "Spin–orbit coupling is left out, which can move the gradients at and beside Pt. In our tests it moved some heavy elements' by next to nothing, and Bi's in Bi₂Se₃ by over half.", "The remaining notes are on the crystal's structure and ground state.", "In our tests on compounds of Rh, Ir, Pd, Pt or Au with oxygen or a halogen, the gap in r²SCAN was typically 30 to 50% narrower than HSE06's, which may itself be too wide."], "caution": "Some of these results are doubtful; see the notes after them.", "values": {"sites": {"Na": {"Vzz_1e21_V_per_m2": -0.123, "asymmetry": 0.91, "Vzz_axis": "along b", "isotope": "23Na", "quadrupole_coupling_size_MHz": 0.31, "highest_NQR_line_MHz": 0.175}, "Pt": {"Vzz_1e21_V_per_m2": null}, "Rh": {"Vzz_1e21_V_per_m2": 4.28, "asymmetry": 0.44}, "O1": {"Vzz_1e21_V_per_m2": -7.61, "asymmetry": 0.77, "isotope": "17O", "quadrupole_coupling_size_MHz": 4.71, "highest_NQR_line_MHz": 1.29}, "O2": {"Vzz_1e21_V_per_m2": -8.41, "asymmetry": 0.54, "isotope": "17O", "quadrupole_coupling_size_MHz": 5.21, "highest_NQR_line_MHz": 1.49}}}, "structure": {"cell": {"a": 6.235, "b": 6.266, "c": 8.839}, "sites": [["Na", "4e", 0, 0.25, 0.6274], ["Pt", "4a", 0, 0, 0], ["Rh", "4c", 0.25, 0.25, 0.25], ["O", "8h", 0, 0.0389, 0.2286], ["O", "8i", 0.2079, 0.25, 0.0188]], "relaxed_in": "r²SCAN", "starting_structure": "a calculated one from the Alexandria database"}, "ground_state": {"method": "r²SCAN", "program": "dft", "energy_above_hull_meV_per_atom": 2, "magnetic_order": "none"}, "notes_on_the_results": {"notes": ["In 10²¹ V/m², Vzz comes out as −12.1 (asymmetry 0.48) at Pt. That isn't given as a value, since it's what is left of large parts that cancel, on which our codes have disagreed.", "Where the asymmetry is near 1, Vzz's sign and axis say little."]}, "run_times": {"this_property": ["r²SCAN single point with electric field gradients (14 atoms, 6×6×6 k-mesh): 16 s on 4 vCPUs (Intel Xeon)."]}}